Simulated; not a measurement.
{"formula": "CrMnP", "space_group": "Pnma", "property": "band gap", "method": {"name": "HSE06, without phonons or spin–orbit coupling", "program": "our DFT code", "known_error": "In our tests HSE06 closed several narrow gaps, of up to 0.3 eV, and an optical one of 0.75 eV. A zero can also be false where the real crystal has a lower symmetry."}, "notes": ["The run keeps the crystal's symmetry, so it could miss a gap that needs orbitals or charges to order.", "The remaining notes are on the crystal's structure and ground state.", "r²SCAN can give a metal moments that are too large, or that the real one lacks, and can choose the wrong order.", "r²SCAN's large moments on Cr made several metals' volumes over 5% too large in our tests."], "caution": "Some of these results are doubtful; see the notes after them.", "structure": {"cell": {"a": 6.071, "b": 3.432, "c": 6.886}, "sites": [["Cr", "4c", 0.0353, 0.25, 0.1664], ["Mn", "4c", 0.1389, 0.25, 0.5565], ["P", "4c", 0.2601, 0.25, 0.8617]], "relaxed_in": "r²SCAN", "starting_structure": "a calculated one from the Open Quantum Materials Database"}, "values": {"band_gap_eV": 0.0}, "ground_state": {"method": "r²SCAN", "program": "our DFT code", "energy_above_hull_meV_per_atom": 0, "band_gap_eV": 0.0, "magnetic_order": "antiferromagnetic"}, "repeats": [{"of": "relaxation and ground state", "report": ["VASP relaxed CrMnP again in r²SCAN, from our DFT code's structure but with its own starting spins, with VASP's own PAW files and energies of the elements. Our DFT code's values are in brackets.", "It has space group Pnma, with a = 6.073 Å (6.071 Å), b = 3.435 Å (3.432 Å), c = 6.891 Å (6.886 Å), and no atom shifted by more than 0.002 Å within the cell.", "Formation energy: −0.488 eV per atom (−0.493).", "Volume: 11.98 Å³ per atom (11.96).", "Gap in r²SCAN: 0.00 eV (0.00).", "Net moment: 0.00 μB per formula unit (0.00).", "Largest site moment: 2.68 μB (2.68).", "Magnetism: antiferromagnetic, with no net moment. Spins are parallel out to 2.73 Å, and opposed in half of the Cr–Mn pairs at 2.76 Å and in half at 2.78 Å. The moments within atomic spheres, whose radii are about 0.4 of each atom's shortest bond and so grow with it, are Cr ±2.68 and ±2.42; Mn ±1.66 and ±1.37; P ±0.07 and ±0.02 μB.", "This is the lowest state found from 59 collinear starts. On the structure relaxed from parallel spins, rougher runs with fewer k-points give the states these energies in meV per Cr or Mn atom, by the share of pairs that are opposed: this order (none of Mn–Mn at 2.49 Å, none of Cr–Mn at 2.67 Å, half at 2.79 Å and half of Cr–Cr at 3.19 Å), −96; none of Mn–Mn at 2.49 Å, none of Cr–Mn at 2.67 Å, all at 2.79 Å and all of Cr–Cr at 3.19 Å (2.0 μB on Mn), −94; none of Mn–Mn at 2.49 Å, 1/4 of Cr–Mn at 2.67 Å, 3/4 at 2.79 Å and half of Cr–Cr at 3.19 Å (1.7 to 2.3 μB on Mn), −72; all of Mn–Mn at 2.49 Å, none of Cr–Mn at 2.67 Å, 1/3 at 2.79 Å and none of Cr–Cr at 3.19 Å (2.0 μB on Mn), −38; Cr opposed to Mn (none of Mn–Mn at 2.49 Å, all of Cr–Mn at 2.67 Å, all at 2.79 Å and none of Cr–Cr at 3.19 Å) (2.4 μB on Mn), −28; parallel, 0. With each relaxed and with the full k-points, this state lies 119 meV per Cr or Mn atom below parallel spins. The list leaves out further states, from −72 up.", "By our own fit to the orders' energies, the couplings compete. So a non-collinear order, which this search leaves out, may be lower.", "This order shifts atoms by up to 0.04 Å, which is averaged out in the structure above.", "VASP gave no result for the gap in HSE06, so that hasn't been repeated."], "run_times": {"this_calculation": ["The learned potential PET-OMat, finite-difference Hessian to precondition DFT's relaxation, 8 runs: from 10 s to 15 s (both of those: 12 atoms) on 4 vCPUs (AMD EPYC), summing to 1.7 min."]}}], "notes_on_the_results": {"notes": ["The moments change markedly in HSE06: one on Mn is 2.91 μB, against 1.64 μB in r²SCAN.", "In a metal a hybrid usually overstates the moments of d electrons, so the larger moment needn't be the right one.", "The remaining notes are on the crystal's structure and ground state.", "A non-collinear magnetic order, of which none was calculated, is likely to be lower.", "In its magnetic order, a distortion shifts atoms by up to 0.04 Å, which is averaged out in the structure that is given."]}, "run_times": {"this_property": ["Our DFT code, HSE06 single point with band energies (24 atoms, 64 k-points, bands at 10 k-points, spin-polarised): 2.6 min on 16 vCPUs (AMD EPYC).", "Our DFT code, HSE06 single point (24 atoms, 64 k-points, spin-polarised): 1.9 min on 16 vCPUs (AMD EPYC).", "Together these used 72 vCPU-minutes."]}}